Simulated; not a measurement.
{"formula": "Ba3CaSb2O6", "space_group": "P-3m1", "property": "optical response and colour of a metal", "method": {"name": "r²SCAN", "program": "dft", "known_error": "In our tests on 21 metals, its reflectance near 633 nm missed the measured one by 4 percentage points in the median, but by 19 to 28 in copper, TiN and AuAl₂, and in an earlier test by 38 in VN."}, "notes": ["The spectrum is that of independent particles, without local fields or spin–orbit coupling. The free electrons' damping isn't calculated, but taken as 0.1 eV. The transitions between bands are smeared by 0.1 eV, and their lifetimes, which would smooth peaks and dips, are left out.", "The lowest plasmon is taken as the first energy at which ε₁ rises through zero with an ε₂ under 2, or under 5 if that zero is sharp. The strongest peak of energy loss can lie far higher."], "structure": {"cell": {"a": 6.008, "c": 7.087}, "sites": [["Ba", "1a", 0, 0, 0], ["Ba", "2d", "1/3", "2/3", 0.3593], ["Ca", "1b", 0, 0, 0.5], ["Sb", "2d", "1/3", "2/3", 0.8558], ["O", "6i", 0.1772, 0.8228, 0.6903]], "relaxed_in": "r²SCAN", "starting_structure": "a calculated one from the Alexandria database"}, "values": {"unscreened_plasma_energy_of_free_electrons_eV": 2.15, "least_unscreened_plasma_energy_over_polarisations_eV": 0.78, "polarisation_of_plasmon_and_onset": "across c", "lowest_plasmon_eV": 1.24, "interband_onset_eV": null, "width_of_clear_window_above_plasmon_eV": 0.0, "reflectance_percent": {"450 nm": 14, "550 nm": 25, "633 nm": 35, "650 nm": 36}, "permittivity_at_633_nm": {"ε1": 0.39, "ε2": 4.0}, "dip_in_reflectance": {"wavelength_nm": 420, "reflectance_percent": 11}, "interband_ε2": {"0.5 eV": 10, "0.75 eV": 7.3, "1 eV": 2.5, "1.25 eV": 1.0, "1.5 eV": 1.6, "2 eV": 3.3, "3 eV": 1.7, "5 eV": 1.9}, "colour_CIELAB": {"L*": 57, "a*": 11, "b*": 23, "C*": 26}, "sunlight_absorbed_by_an_opaque_piece_percent": 72, "daylight_through_a_10_nm_film_percent": 73, "width_of_hyperbolic_range_eV": 0.34, "absorption_of_a_small_sphere_in_water_um2_per_um3": {"400 to 700 nm": 17, "700 to 1350 nm": 10}, "mean_interband_ε2_from_800_to_2500_nm": 3.9}, "ground_state": {"method": "r²SCAN", "program": "dft", "energy_above_hull_meV_per_atom": 81, "magnetic_order": "none"}, "notes_on_the_results": {"notes": ["A reflectance is a flat surface's at normal incidence, and the colour is that of its mirror reflection in daylight. They and ε are means over polarisations. The film is free-standing, and the sunlight is AM1.5G. The sphere is far smaller than the wavelength, and a value for a range is a mean over photon energy. The dip is the lowest clear local minimum from 390 to 750 nm, and its place is only rough.", "The crystal is so anisotropic that the film is calculated from the whole tensor of ε, and not from its mean. The film's value is the daylight that passes through flat grains which are much wider than the wavelength, averaged over all their orientations, for unpolarised light that falls face on. A single crystal 10 nm thick would pass 67 to 81%, depending on its orientation. A film whose grains are far smaller than its thickness would pass 73%, by Bruggeman's effective medium. We haven't tested either model of the grains against a measured film, and grains of a size between them can give a value outside both.", "The free electrons' plasma energy is 2.15 eV (2.6 across c and 0.8 along c). The plasmon is given for light polarised across c, where the crystal conducts best. With the transitions between bands, the lowest plasmon lies at 1.24 eV, where that polarisation's ε₁ rises through zero and ε₂, with the free electrons' part, is 1.6. By axis, the lowest plasmons are: 1.24 eV across c and none under 8 eV (a zero at 0.24 eV is too damped) along c.", "Up to 8 eV, the mean ε₂ of the transitions between bands has local peaks of 7.7 at 1.8 eV, 4.5 at 3.5 eV and 4.8 at 6.0 eV. For light polarised across c, the ε₂ of the transitions between bands is already over 1 at 0.3 eV, the lowest energy that is looked at, so no onset is given. It is over 1 at the plasmon, so no clear window, in which it would stay under 1, opens there.", "At 633 nm, by axis, ε is −2.4 + 5.8i across c and 5.9 + 0.24i along c. Depending on the polarisation, it reflects 44% across c and 17% along c, a contrast of 27 points.", "Between 0.5 and 5 eV, a small sphere of it in water absorbs with its most prominent peak at 1.09 eV, where its cross-section for each volume is 29 μm² per μm³ and ε is −3.0 + 2.6i for the polarisation that absorbs most. The sphere's plasmon needs ε₁ near −3.5 and a small ε₂.", "From 0.77 eV to 1.11 eV the crystal is hyperbolic: ε₁ is negative for one polarisation and positive for another, and in both larger in size than ε₂. The loss matters least at 0.96 eV, where ε is −6.2 + 4.5i across c and 4.2 + 1.5i along c. Its lower end is set by the negative ε₁, and just beyond it ε is −11 + 11i across c. Its upper end is set by the negative ε₁, and just beyond it ε is −2.3 + 2.4i across c."]}, "run_times": {"this_property": ["r²SCAN single point with independent-particle optics (12 atoms, 288 k-points, 139 bands, k·p interpolation between the k-points): 1.7 min on 4 vCPUs (Intel Xeon)."]}}